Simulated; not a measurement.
{"formula": "MnGeO", "space_group": "Cm", "property": "altermagnetism and spin splitting", "method": {"name": "r²SCAN", "program": "dft", "known_error": "Its classing of a given order agreed with a second analysis for all 137 antiferromagnets in our tests, so it is as sure as the calculated order and structure."}, "notes": ["The remaining notes are on the crystal's structure and ground state.", "Without a U, r²SCAN can turn an insulating oxide or halide with moments into a metal.", "r²SCAN can give a metal moments that are too large, or that the real one lacks, and can choose the wrong order.", "r²SCAN's large moments on Mn made several metals' volumes over 5% too large in our tests."], "caution": "The crystal's structure or ground state is in some doubt; see the notes after the results.", "structure": {"cell": {"a": 13.21, "b": 2.889, "c": 5.336, "beta": 114.36}, "sites": [["Mn", "2a", 0, 0, 0], ["Mn", "2a", 0.3542, 0, 0.3685], ["Ge", "2a", 0.6441, 0, 0.4902], ["Ge", "2a", 0.6831, 0, 0.0133], ["O", "2a", 0.4874, 0, 0.2545], ["O", "2a", 0.8968, 0, 0.6237]], "relaxed_in": "r²SCAN", "starting_structure": "a calculated one from the Alexandria database"}, "values": {"is_altermagnet": false, "largest_spin_moment_within_a_sphere_μB": 3.56}, "ground_state": {"method": "r²SCAN", "program": "dft", "energy_above_hull_meV_per_atom": 292, "magnetic_order": "antiferromagnetic"}, "notes_on_the_results": {"notes": ["In the calculated order, spins are opposed in all of the Mn1–Mn1 pairs at 2.89 Å and in all of the Mn2–Mn2 pairs at 2.89 Å. An element's sites are numbered as they come in the structure. The real crystal's pattern can be another.", "It isn't an altermagnet, since a translation takes one spin's atoms to the other's, which makes the two spins' bands the same at every k-point. None of the orders that were searched is one.", "The remaining notes are on the crystal's structure and ground state.", "Another structure of this formula, one from Alexandria in space group Imm2, lies 12 meV per atom below the crystal.", "In its magnetic order, a distortion strains the crystal by up to 0.3% and shifts atoms by up to 0.03 Å, which is averaged out in the structure that is given."]}}